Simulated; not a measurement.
{"formula": "ZrAl2", "space_group": "P6_3/mmc", "property": "relaxed structure and ground state", "method": {"name": "B3LYP", "program": "dft", "in_general": "The crystal is relaxed with density functional theory in a plane-wave PAW code, using B3LYP, a hybrid functional that was fitted to molecules, with a fifth of exact exchange, with spin. DFT starts from a learned potential's guess (PET-MAD or PET-OMat) where that lies near the starting structure, and from the starting structure too where the guess goes far. A few collinear magnetic orders are tried wherever a moment survives, and the relaxation keeps the starting symmetry unless such an order lowers it. All this is at 0 K, for perfectly ordered crystals, without zero-point energy, spin–orbit coupling, a Hubbard U or long-range dispersion forces. Here r²SCAN relaxes each crystal first and searches its magnetic orders. B3LYP then relaxes it again on a coarser k-mesh, and its energy is corrected to the usual mesh by the change that r²SCAN shows between the two. In HSE06, where we tested it, that leaves an error of about 2 meV per atom in an insulator, and up to 20 in a metal. Where both functionals give a crystal no moments and a gap of over 0.15 eV, and r²SCAN shows that the coarser mesh displaces its structure, that is corrected in the same way."}, "notes": ["B3LYP began from r²SCAN's result, and ran on a coarser k-mesh. Its energy is corrected to the usual mesh by the change that r²SCAN shows between the two, which in a metal leaves it uncertain by 5 to 20 meV per atom."], "values": {"volume_Å3_per_atom": 17.88, "density_g_per_cm3": 4.49, "formation_energy_eV_per_atom": -0.599, "band_gap_eV": 0.0, "magnetic_order": "none"}, "structure": {"cell": {"a": 5.306, "c": 8.8}, "sites": [["Zr", "4f", "1/3", "2/3", 0.0667], ["Al", "2a", 0, 0, 0], ["Al", "6h", 0.8289, 0.6578, 0.25]], "relaxed_in": "B3LYP", "starting_structure": "a calculated one from the Materials Project", "before_relaxation": {"space_group": "P6_3/mmc", "cell": {"a": 5.276, "c": 8.739}, "sites": [["Zr", "4f", "1/3", "2/3", 0.0651], ["Al", "2a", 0, 0, 0], ["Al", "6h", 0.8293, 0.6586, 0.25]]}}, "notes_on_the_results": {"notes": ["Relaxed ZrAl₂: space group P6_3/mmc, 12 atoms in the primitive cell, 17.88 Å³ per atom, 4.49 g/cm³", "Neighbours: Zr has 12 Al (6 at 3.10, 3 at 3.12 and 3 at 3.16 Å) and 4 Zr (1 at 3.23 and 3 at 3.28 Å). Al1 has 6 Al at 2.70 Å and 6 Zr at 3.12 Å [icosahedron]. Al2 has 6 Al (2 at 2.58, 2 at 2.70 and 2 at 2.72 Å) and 6 Zr (4 at 3.10 and 2 at 3.16 Å) [icosahedron].", "Formation energy: −0.599 eV per atom, from hcp Zr (space group P6_3/mmc) and fcc Al (space group Fm-3m).", "Magnetism: no moments. No lower state with moments came from a search in r²SCAN.", "r²SCAN had relaxed the crystal to 17.58 Å³ per atom.", "Band gap (B3LYP): none, so it is a metal."]}, "run_times": {"this_calculation": ["r²SCAN single point, 7 runs (12 atoms): from 5 s (196 k-points, light settings) to 13 s (600 k-points) on 4 vCPUs, summing to 53 s.", "r²SCAN relaxation (12 atoms, 245 k-points, 5 steps): 5 s on 16 vCPUs (AMD EPYC).", "B3LYP relaxation (12 atoms, 75 k-points, 4 steps): 2.7 min on 16 vCPUs (Intel Xeon).", "Together these used 48 vCPU-minutes."]}}